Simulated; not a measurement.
{"formula": "AgBi2SbS6", "space_group": "R3", "property": "effective masses", "method": {"name": "r²SCAN+rVV10 without spin–orbit coupling or phonons, as the bare bands' conductivity masses, averaged over each edge's carriers at 300 K", "program": "The DFT code and BoltzTraP2 26.3.1", "known_error": "In our tests against HSE06 with spin–orbit coupling, r²SCAN's mean masses were 8% off for the electrons of 12 semiconductors and 13% off for the holes of nine, which were mostly too light."}, "notes": ["A carrier's mass is the harmonic mean over directions.", "The distance to the next band is the least at one k-point, among the states within 0.1 eV of the edge.", "Spin–orbit coupling on its heavy atoms can change the masses markedly.", "Coordinates of k are in the reciprocal axes of the conventional cell.", "The remaining notes are on the crystal's structure and ground state.", "r²SCAN+rVV10 puts Cu's and Ag's filled d levels too high, so such a compound's gap is typically 0.6 to 1.1 eV too narrow, and can close."], "values": {"electron_mass_mₑ": 2.1, "electron_masses_by_direction_mₑ": {"in the ab plane": 1.9, "along c": 2.6}, "electron_density_of_states_mass_mₑ": 2.7, "effective_density_of_conduction_states_at_300_K_per_cm3": 1.1e+20, "conduction_bottom_at": "Γ", "distance_to_the_next_conduction_band_eV": 1.27, "hole_mass_mₑ": 1.0, "hole_masses_by_direction_mₑ": {"in the ab plane": 0.84, "along c": 1.9}, "hole_density_of_states_mass_mₑ": 4.0, "effective_density_of_valence_states_at_300_K_per_cm3": 2e+20, "valence_top_at": "near k = (0.02, 0.31, 0.25)", "distance_to_the_next_valence_band_eV": 0.26}, "structure": {"cell": {"a": 6.931, "c": 17.429}, "sites": [["Ag", "3a", 0, 0, 0], ["Bi", "3a", 0, 0, 0.2288], ["Bi", "3a", 0, 0, 0.7499], ["Sb", "3a", 0, 0, 0.4355], ["S", "9b", 0.0057, 0.4038, 0.1815], ["S", "9b", 0.0588, 0.6799, 0.0072]], "relaxed_in": "r²SCAN+rVV10", "starting_structure": "a calculated one from the Alexandria database"}, "ground_state": {"method": "r²SCAN+rVV10", "program": "dft", "energy_above_hull_meV_per_atom": 69, "magnetic_order": "none"}, "run_times": {"this_property": ["r²SCAN+rVV10 single point with band energies, 6 runs (10 atoms, 98 k-points): from 7 s (bands at 40 k-points) to 26 s (bands at 320 k-points) on 16 vCPUs (AMD EPYC), summing to 1.9 min.", "r²SCAN+rVV10 single point with band energies (10 atoms, 98 k-points, bands at 1 k-point): 10 s on 4 vCPUs (AMD EPYC).", "BoltzTraP2, band interpolation and Boltzmann transport (10 atoms, 4 bands, 678 irreducible k-points): 33 s on 4 vCPUs (AMD EPYC).", "Together these used 33 vCPU-minutes."]}}